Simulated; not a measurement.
{"formula": "C6H16ClN", "space_group": "P31c", "property": "orbital make-up of the electronic states", "method": {"name": "r²SCAN+rVV10, with Löwdin's projections of the states", "program": "our DFT code", "known_error": "In our tests on 61 crystals, our DFT code and VASP agreed within 0.05 eV on a centre and 1 point on a share nine times in ten, but another choice of orbitals often changes a share by 10 to 60% of itself, and typically moves a centre by 0.1 eV, or by 0.3 for an early metal's d and 0.7 for a metal's p."}, "notes": ["Our DFT code projects the states on free atoms' orbitals, made orthogonal by Löwdin's method, and our own script averages over energy, so counts and shares are approximate.", "A shell's centre is the mean energy of the middle 80% of its filled states, over all its element's atoms, and its marks are the means around their 10% and 90% points. Its count includes its share of the bonds, so a formally empty shell has one too.", "Energies are from the valence-band top, and states are counted down to −12 eV. A shell may have gaps between its marks, so its centre is a mean and needn't be a level. Weight in a distant band can pull a mark far out, and the centre too.", "The shares of the highest filled and the lowest empty state are means over any states that are degenerate with them. Those within 0.3 eV can differ, since a flatter band nearby can outweigh that state.", "The remaining notes are on the crystal's structure and ground state.", "In a crystal of molecules, the gap in r²SCAN+rVV10 was typically 35 to 45% narrower than by G₀W₀ in our tests."], "caution": "Some of these results are doubtful; see the notes after them.", "values": {"filled_shells": {"C 2p": {"electrons_per_atom": 3.1, "centre_eV": -4.44, "lower_mark_eV": -7.6, "upper_mark_eV": -2.7}, "H 1s": {"electrons_per_atom": 0.7, "centre_eV": -4.82, "lower_mark_eV": -10.1, "upper_mark_eV": -2.6}, "N 2p": {"electrons_per_atom": 3.4, "centre_eV": -6.8, "lower_mark_eV": -10.5, "upper_mark_eV": -2.7}, "Cl 3p": {"electrons_per_atom": 5.7, "centre_eV": -0.28, "lower_mark_eV": -1.1, "upper_mark_eV": -0.1}}, "shares_within_0.3_eV_of_the_valence_band_top_percent": {"Cl 3p": 89, "C 2p": 6, "N 2p": 2, "H 1s": 2, "the rest": 2}, "shares_within_0.3_eV_of_the_conduction_band_bottom_percent": {"H 1s": 41, "C 2p": 10, "Cl 3p": 1, "the rest": 48}, "shares_of_the_highest_filled_state_percent": {"Cl 3p": 79, "C 2p": 10, "N 2p": 6, "H 1s": 3, "the rest": 2}, "shares_of_the_lowest_empty_state_percent": {"H 1s": 44, "C 2p": 11, "the rest": 44}}, "structure": {"cell": {"a": 8.152, "c": 6.898}, "sites": [["C", "6c", 0.1387, 0.3154, 0], ["C", "6c", 0.178, 0.7017, 0.1111], ["H", "2b", "1/3", "2/3", 0.8928], ["H", "6c", 0.0011, 0.3034, 0.0272], ["H", "6c", 0.0441, 0.5705, 0.0896], ["H", "6c", 0.0526, 0.8689, 0.0456], ["H", "6c", 0.1655, 0.8335, 0.8443], ["H", "6c", 0.1988, 0.7294, 0.2667], ["N", "2b", "1/3", "2/3", 0.0455], ["Cl", "2b", "1/3", "2/3", 0.5988]], "relaxed_in": "r²SCAN+rVV10", "starting_structure": "a measured one from the Crystallography Open Database"}, "ground_state": {"method": "r²SCAN+rVV10", "program": "our DFT code", "energy_above_hull_meV_per_atom": 76, "magnetic_order": "none"}, "notes_on_the_results": {"notes": ["What a shell has below the lowest energy that is counted, as in the 2s bands of N, O and F, is left out, so its count can be short. That limit may run through a band here, so the marks and centres of H 1s and N 2p may depend on it.", "The rest of the states lies in shells that aren't named, such as most elements' outer s, or in no orbital, as between the atoms. At the conduction-band bottom it is so large that the named shells are a poor description."]}, "run_times": {"this_property": ["Our DFT code, r²SCAN+rVV10 single point with density of states (48 atoms, 4×4×4 k-mesh, 8×8×8 k-mesh for the density of states): 67 s on 16 vCPUs (Intel Xeon)."]}}